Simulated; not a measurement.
{"series": "XPS lines: Impurities in place of the oxide's cation at interface 1, in a stack of amorphous SiO₂ between Mo(110) electrodes with 1.8 more O per nm², by the element", "what_changes": "the element. The atom with the hole differs too, as each member says", "about": "These values are gathered from the members' own records, and the series may have further members that aren't given here. A pair of members is compared in the methods that have both. The methods disagree on it if two put it in opposite orders, each by more than any stated margin, and it's otherwise too close to tell if one is within that margin. Signs are counted likewise. A percentage is null where the mean size is within the margin. Agreement between methods doesn't show that they're right.", "quantities": [{"quantity": "the change that the defect makes in an atom's O 1s binding energy, in eV", "methods_and_checks": ["XPS binding energies by ΔSCF in VASP 6.6.1, with plane waves to 420 eV and PAW potentials, in the meta-GGA r²SCAN, the meta-GGA LAK and the GGA PBEsol, each self-consistent. A binding energy is the total energy with one core electron taken from one atom, less the ground state's, with the atoms held. The valence electrons relax about the hole. The hole is spherical and has no spin, and the other core electrons are frozen, so there are no multiplets, spin–orbit splittings, satellites or widths. The structures were relaxed beforehand in our DFT code's r²SCAN. The runs have the one k-point (¼, ¼, 0), 0.2 eV of Gaussian smearing and no spin. The electron goes to the Fermi level, so the cell stays neutral. The hole's periodic images are removed by this study's own model of a Gaussian charge between grounded plates, with the oxide's calculated optical permittivity. The metal's electrons screen the hole, partly on its own atom, whose gain is counted in the bands within about 1 eV of the Fermi level. Holes are made only in the metal and within about 5.5 Å of it, since in so small a cell a further one and its images can pull the oxide's conduction band down to the Fermi level. The defect has the lowest form that a search found near its site, from starts that were built by rule or proposed by learned potentials. It's named as it was built, and its bonds show what it became. Only a few of the added and near atoms have a hole. Most near ones were picked for a bond to an added atom or for the largest change of their potential in our DFT code, so they aren't typical. The Fermi level sets its charge. Its own images are removed by that model too, with the static permittivity and a charge that is fitted to the far atoms' levels. Each binding energy is calculated as a difference from the same line in a gas, and put on an absolute scale by the measured O 1s at 539.9 eV in H₂O (as given in Huang, J. Chem. Theory Comput., 20, 7990, 2024). A shift uses no measured value. Against measurements, this study's HSE06 values (r²SCAN's at metals) were off on average by 0.32 eV (28.4%) in 55 shifts of atoms at interfaces or defects (with the right sign in 50 of the 51 of 0.3 eV or more), 0.33 eV (12.1%) in 16 shifts between layers (with the right sign in 16 of the 16 of 0.3 eV or more) and 0.42 eV (42% of a typical shift of 1 eV) in 38 lines counted from another element's or from a metal's Fermi level. Our marks are 25% with nine right signs in ten for each of the first two groups, and 0.5 eV for the third. By those, the first misses. Without GeO₂'s values, whose miss led us to change Ge's PAW file, the first group was 0.29 eV (26.6%) off, and the first misses. 49 more measured values have no calculated one. A measured peak's assignment to a bonding is itself often inferred, and some were measured on another shell, as Ga's and Ge's 3d. Of the shifts in the first two groups, O's 12 were 0.50 eV (32.1%) off. As a test of the frozen core, HSE06's shifts between gas molecules were set against all-electron ΔSCF in PySCF: O 1s was, on average over 15 shifts, 0.02 eV (1%) off. Each value is one atom's, in one small model, and atoms of one bonding differ by a few tenths of an eV in a glass. The core is frozen but for the hole."], "members": [{"member": "La in place of Si (built at Si175), 3.9 Å into the amorphous SiO₂ from the electrode's outer plane at interface 1: O190, bonded to the added La, with bonds to one La and one Si", "note": "With the defect, La211 lies 1.7 Å from the site of Si175, on which it was put; 5 bonds beyond the defect's own atoms have formed or broken, so the changes include a rearrangement of the stack.", "r²SCAN": -2.49, "LAK": -2.54, "PBEsol": -2.33}, {"member": "Mg in place of Si (built at Si175), 3.2 Å into the amorphous SiO₂ from the electrode's outer plane at interface 1: O106, bonded to the added Mg, with bonds to one Mg and one Si", "note": "With the defect, 14 bonds beyond the defect's own atoms have formed or broken, so the changes include a rearrangement of the stack.", "r²SCAN": -1.45, "LAK": -1.5, "PBEsol": -1.34}, {"member": "Ti in place of Si (built at Si175), 2.5 Å into the amorphous SiO₂ from the electrode's outer plane at interface 1: O190, bonded to the added Ti, with bonds to one Si and one Ti", "note": "With the defect, 13 bonds beyond the defect's own atoms have formed or broken, so the changes include a rearrangement of the stack. In r²SCAN and PBEsol the far atoms' levels show under 40% of the charge of the hole on O190 with the defect, so its line is less sure.", "r²SCAN": -1.69, "LAK": -1.74, "PBEsol": -1.59}], "agreement": {"margin": 0.1, "all methods": {"on_each_member's_sign": {"agree": 3, "disagree": 0}, "on_each_pair's_order": {"agree": 3, "disagree": 0}}, "LAK against r²SCAN": {"on_each_member's_sign": {"agree": 3, "disagree": 0}, "on_each_pair's_order": {"agree": 3, "disagree": 0}, "mean_difference": -0.05, "mean_absolute_difference_as_percent_of_the_mean_size": 2.7, "mean_absolute_difference_in_changes_between_members_as_percent_of_their_mean_size": 0.0}, "PBEsol against r²SCAN": {"on_each_member's_sign": {"agree": 3, "disagree": 0}, "on_each_pair's_order": {"agree": 3, "disagree": 0}, "mean_difference": 0.123, "mean_absolute_difference_as_percent_of_the_mean_size": 6.6, "mean_absolute_difference_in_changes_between_members_as_percent_of_their_mean_size": 5.8}}}]}